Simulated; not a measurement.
{"formula": "LiSbSiO5", "space_group": "C2/c", "property": "effective masses", "method": {"name": "r²SCAN without spin–orbit coupling or phonons, as the bare bands' conductivity masses, averaged over each edge's carriers at 300 K", "program": "The DFT code and BoltzTraP2 26.3.1", "known_error": "In our tests against HSE06 with spin–orbit coupling, r²SCAN's mean masses were 8% off for the electrons of 12 semiconductors and 13% off for the holes of nine, which were mostly too light."}, "notes": ["A carrier's mass is the harmonic mean over directions.", "The distance to the next band is the least at one k-point, among the states within 0.1 eV of the edge.", "Coordinates of k are in the reciprocal axes of the conventional cell.", "The remaining notes are on the crystal's structure and ground state.", "The gap in r²SCAN is typically 20 to 30% too narrow, by our tests."], "structure": {"cell": {"a": 7.279, "b": 8.019, "c": 7.258, "beta": 118.94}, "sites": [["Li", "4e", 0, 0.3199, 0.25], ["Sb", "4a", 0, 0, 0], ["Si", "4e", 0, 0.6474, 0.25], ["O", "4e", 0, 0.0846, 0.25], ["O", "8f", 0.0202, 0.2386, 0.5757], ["O", "8f", 0.1912, 0.4875, 0.8568]], "relaxed_in": "r²SCAN", "starting_structure": "a calculated one from the Alexandria database"}, "values": {"electron_mass_mₑ": 0.47, "electron_masses_by_direction_mₑ": {"at 3° from the normal to the bc plane": 0.39, "at 3° from c": 0.45, "along b": 0.63}, "electron_density_of_states_mass_mₑ": 0.47, "effective_density_of_conduction_states_at_300_K_per_cm3": 8.1e+18, "conduction_bottom_at": "Γ", "distance_to_the_next_conduction_band_eV": 3.06, "hole_mass_mₑ": 2.5, "hole_masses_by_direction_mₑ": {"at 4° from the normal to the bc plane": 1.5, "at 4° from c": 3.3, "along b": 4.3}, "hole_density_of_states_mass_mₑ": 4.5, "effective_density_of_valence_states_at_300_K_per_cm3": 2.4e+20, "valence_top_at": "zone-boundary point k = (0.5, 0.5, 0)", "distance_to_the_next_valence_band_eV": 0.27}, "ground_state": {"method": "r²SCAN", "program": "dft", "energy_above_hull_meV_per_atom": 2, "magnetic_order": "none"}, "run_times": {"this_property": ["r²SCAN single point with band energies, 5 runs (16 atoms, 63 k-points): from 10 s (bands at 89 k-points) to 39 s (bands at 320 k-points) on 16 vCPUs (Intel Xeon), summing to 97 s.", "BoltzTraP2, band interpolation and Boltzmann transport (16 atoms, 4 bands, 610 irreducible k-points): 8 s on 4 vCPUs (AMD EPYC).", "Together these used 26 vCPU-minutes."]}}